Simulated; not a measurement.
{"formula": "Ba3Hf2Se7", "space_group": "I4/mmm", "property": "Seebeck coefficient against doping and temperature", "of": {"carriers": "holes"}, "method": {"name": "Boltzmann equation at a constant relaxation time, on r²SCAN's bands with spin–orbit coupling and without rVV10", "program": "The DFT code and BoltzTraP2 26.3.1", "known_error": "In our tests on 18 doped crystals with gaps under 1 eV in r²SCAN, it missed 76 measured coefficients by 24 μV/K in the median, and nine in ten by under 100. Our checks add no k-points between the lines that a note describes, so a value can occasionally be off by several times what they show, above all where many bands cross near an edge, as in a supercell."}, "notes": ["The undoped values hang on the gap, and the coefficient above all on the assumption that electrons and holes have the same relaxation time. At 300 K they hold only for a perfect crystal, since a real one's defects can outnumber so few carriers.", "Each mass is that of one parabolic band with as many holes and the same conductivity or Seebeck coefficient. Those are of the holes alone, and count the undoped crystal's own among them.", "The values without an axis are for grains of all orientations side by side.", "While one sign of carrier conducts, the coefficient depends on how the relaxation time changes with energy, and not on its length. The second set of values has scattering in proportion to the density of states, which in doped crystals missed measurements by more, nearly always falling short, and sometimes had the wrong sign.", "Doping only moves the Fermi level in the static crystal's bands, which is crude at 10²¹ per cm³. Phonon drag and polarons are left out, and whether the crystal can be so doped or so heated isn't calculated."], "caution": "Some of these results are doubtful; see the notes after them.", "values": {"net_doping_per_cm3": [1e+18, 1e+19, 1e+20, 1e+21], "seebeck_coefficient_microvolt_per_K": {"300 K": [523, 326, 144, 88], "600 K": [398, 454, 270, 144], "900 K": [-274, 172, 340, 179]}, "seebeck_coefficient_with_scattering_by_density_of_states_microvolt_per_K": {"300 K": [467, 270, 84, 21], "600 K": [-134, 354, 180, 77], "900 K": [-398, -304, 219, 120]}, "seebeck_coefficient_by_axis_microvolt_per_K": {"a": {"300 K": [539, 343, 166, 100], "600 K": [320, 483, 300, 159], "900 K": [-312, 114, 362, 192]}, "c": {"300 K": [504, 307, 114, 42], "600 K": [594, 399, 207, 77], "900 K": [551, 459, 272, 110]}}, "conductivity_over_relaxation_time_1e18_per_ohm_m_s": {"300 K": [0.029, 0.29, 2.4, 12], "600 K": [0.023, 0.18, 1.7, 12], "900 K": [0.29, 0.23, 1.4, 12]}, "conductivity_over_relaxation_time_by_axis_1e18_per_ohm_m_s": {"a": {"300 K": [0.024, 0.23, 2.1, 14], "600 K": [0.024, 0.18, 1.7, 15], "900 K": [0.41, 0.29, 1.6, 15]}, "c": {"300 K": [0.041, 0.4, 3.1, 7.1], "600 K": [0.019, 0.18, 1.6, 6.9], "900 K": [0.038, 0.12, 1.0, 6.1]}}, "undoped_seebeck_coefficient_microvolt_per_K": {"300 K": -659, "600 K": -423, "900 K": -307}, "undoped_seebeck_coefficient_with_scattering_by_density_of_states_microvolt_per_K": {"300 K": -990, "600 K": -551, "900 K": -391}, "undoped_seebeck_coefficient_by_axis_microvolt_per_K": {"a": {"300 K": -860, "600 K": -485, "900 K": -337}, "c": {"300 K": 1240, "600 K": 728, "900 K": 563}}, "undoped_conductivity_over_relaxation_time_1e18_per_ohm_m_s": {"300 K": 2.4e-05, "600 K": 0.025, "900 K": 0.32}, "undoped_conductivity_over_relaxation_time_by_axis_1e18_per_ohm_m_s": {"a": {"300 K": 3.2e-05, "600 K": 0.035, "900 K": 0.47}, "c": {"300 K": 6.8e-06, "600 K": 0.0038, "900 K": 0.032}}, "undoped_carriers_of_each_sign_per_cm3": {"300 K": 170000000000000.0, "600 K": 2e+17, "900 K": 2.9e+18}, "fermi_level_below_the_valence_band_top_eV": {"300 K": [-0.1, -0.04, 0.04, 0.16], "600 K": [-0.27, -0.15, -0.02, 0.14], "900 K": [-0.37, -0.28, -0.1, 0.11]}, "conductivity_mass_in_electron_masses": {"300 K": [0.96, 0.98, 1.2, 2.4], "600 K": [1.6, 1.6, 1.7, 2.3], "900 K": [1.9, 2.0, 2.0, 2.3]}, "seebeck_mass_in_electron_masses": {"300 K": [1.3, 1.3, 1.2, 3.1], "600 K": [1.7, 1.8, 1.9, 2.9], "900 K": [2.2, 2.2, 2.3, 2.7]}, "highest_power_factor_over_relaxation_time_1e10_W_per_m_K2_s": {"300 K": 8.9, "600 K": 25, "900 K": 40}, "doping_at_that_power_factor_per_cm3": {"300 K": 1e+21, "600 K": 1e+21, "900 K": 1e+21}, "seebeck_coefficient_at_that_power_factor_microvolt_per_K": {"300 K": 88, "600 K": 144, "900 K": 179}, "with_a_coefficient_of_at_least_100_microvolt_per_K": {"highest_power_factor_over_relaxation_time_1e10_W_per_m_K2_s": {"300 K": 5.2}, "doping_at_that_power_factor_per_cm3": {"300 K": 7e+19}, "seebeck_coefficient_at_that_power_factor_microvolt_per_K": {"300 K": 168}}, "gap_of_these_bands_eV": 0.61}, "structure": {"cell": {"a": 5.172, "c": 26.568}, "sites": [["Ba", "2a", 0, 0, 0], ["Ba", "4e", 0, 0, 0.1804], ["Hf", "4e", 0, 0, 0.3991], ["Se", "2b", 0, 0, 0.5], ["Se", "4e", 0, 0, 0.3008], ["Se", "8g", 0, 0.5, 0.0958]], "relaxed_in": "r²SCAN+rVV10", "starting_structure": "a calculated one from the Alexandria database"}, "ground_state": {"method": "r²SCAN+rVV10", "program": "dft", "energy_above_hull_meV_per_atom": 50, "magnetic_order": "none"}, "notes_on_the_results": {"notes": ["The undoped crystal's own electrons and holes change the coefficient by 10 μV/K or more up to 10¹⁸ per cm³ at 600 K and up to 10¹⁹ at 900 K, and the second set's often at heavier doping and lower temperature too. Those values, of which some even have their sign reversed, hang on the gap, and on giving electrons and holes the same relaxation time. r²SCAN usually makes a gap too narrow. HSE06 gives these bands a gap of 0.94 eV.", "The bands have a gap of 0.61 eV, against a gap of 0.65 eV without spin–orbit coupling.", "The sums count the calculated bands' states within 1.2 eV of the band edges, with BoltzTraP2's limit on the Fermi function's argument (fd._FD_XMAX) set to 60. For the second set, our script finds the mean squared velocity at each energy in bins of 0.005 meV, on up to eight randomly shifted k-meshes.", "BoltzTraP2 interpolated the bands from 419 k-points that symmetry leaves distinct, and misses further points near the edges by about 1 meV. The crystal's lattice planes lie up to 13.3 Å apart, so each k-point near a band edge was put on a line of 16 across the zone, at right angles to those planes. As a check, the sums were repeated with lines of half as many, and with a Fourier series that is smoother from one line to the next, each time with other random shifts. That changes the given tables of Seebeck coefficients and conductivities by 2% or less, with a coefficient's size taken as at least 86 μV/K and at most 500.", "The highest power factor is sought among the dopings of 10¹⁷ to 10²¹ per cm³ that give the coefficient the carriers' own sign, and leave the Fermi level within 0.5 eV of the gap. At 300, 600 and 900 K it is still rising at one of those limits. At 300 K its coefficient is under 100 μV/K in size, so the carriers' own conduction of heat would leave a poor thermoelectric.", "The remaining notes are on the crystal's structure and ground state.", "At its size, the gap in r²SCAN+rVV10 is typically 20 to 40% too narrow, by our tests, and can be under half the real one."]}, "run_times": {"this_property": ["r²SCAN single point, 2 runs (12 atoms): 10 s (25 k-points) and 15 s (100 k-points) on 4 vCPUs (AMD EPYC).", "r²SCAN single point with band energies (12 atoms, 72 k-points, bands at 57 k-points): 12 s on 16 vCPUs (AMD EPYC).", "r²SCAN single point with band energies (12 atoms, 72 k-points, bands at 20 k-points): 22 s on 4 vCPUs (AMD EPYC).", "r²SCAN+SOC single point with band energies, 4 runs (12 atoms, 64 k-points): from 51 s (bands at 18 k-points) to 2.1 min (bands at 87 k-points) on 16 vCPUs (Intel Xeon), summing to 5.6 min.", "r²SCAN+SOC single point with band energies, 2 runs (12 atoms, 64 k-points): 2.7 min (bands at 138 k-points) and 4.9 min (bands at 139 k-points) on 16 vCPUs (Intel Xeon).", "BoltzTraP2, band interpolation and Boltzmann transport, 3 runs (12 atoms, 10 bands): from 10 s (250 irreducible k-points) to 11 s (419 irreducible k-points) on 4 vCPUs (Intel Xeon), summing to 31 s.", "Together these used 3.7 vCPU-hours."]}}